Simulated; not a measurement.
{"formula": "La2NiO4", "space_group": "P4_2/ncm", "property": "effective masses", "method": {"name": "r²SCAN+U without spin–orbit coupling or phonons, as the bare bands' conductivity masses, averaged over each edge's carriers at 300 K", "program": "The DFT code and BoltzTraP2 26.3.1", "known_error": "We have no test on magnets, whose masses depend strongly on the functional and the U."}, "notes": ["A carrier's mass is the harmonic mean over directions.", "The distance to the next band is the least at one k-point, among the states within 0.1 eV of the edge.", "The moments are held in their order, which a real crystal may have lost at 300 K. Another order, even of nearly the same energy, can halve or double a heavy mass.", "Values are capped at 50 mₑ. A heavier mass is only rough, and the interpolation's noise can make it far too light.", "These masses can depend strongly on the U, and with the same U two codes differed by a quarter in one of our tests. Real carriers in such a crystal may hop as small polarons, which are left out.", "The remaining notes are on the crystal's structure and ground state.", "In our tests on oxides of divalent Mn or Ni, the gap in r²SCAN with a U was mostly too narrow, by up to 1.8 eV.", "r²SCAN+U can choose the wrong magnetic order, or give one to a crystal that really has none."], "structure": {"origin_choice": 2, "cell": {"a": 5.549, "c": 12.436}, "sites": [["La", "8i", 0.0103, 0.0103, 0.1366], ["Ni", "4c", 0, 0, 0.5], ["O", "4a", 0.75, 0.25, 0], ["O", "4e", 0.25, 0.25, 0.4802], ["O", "8i", 0.0392, 0.0392, 0.6778]], "relaxed_in": "r²SCAN+U (U = 2.4 eV on Ni)", "starting_structure": "a measured one from the Crystallography Open Database"}, "values": {"electron_mass_mₑ": 0.85, "electron_masses_by_direction_mₑ": {"in the ab plane": 0.73, "along c": 1.3}, "electron_density_of_states_mass_mₑ": 0.86, "effective_density_of_conduction_states_at_300_K_per_cm3": 2e+19, "conduction_bottom_at": "Γ", "distance_to_the_next_conduction_band_of_its_spin_eV": 0.21, "hole_mass_mₑ": 1.1, "hole_masses_by_direction_mₑ": {"in the ab plane": 0.75, "along c": "over 50"}, "hole_density_of_states_mass_mₑ": 4.0, "effective_density_of_valence_states_at_300_K_per_cm3": 2e+20, "valence_top_at": "X", "distance_to_the_next_valence_band_of_its_spin_eV": 0.0}, "ground_state": {"method": "r²SCAN+U", "program": "dft", "energy_above_hull_meV_per_atom": 10, "magnetic_order": "antiferromagnetic"}, "notes_on_the_results": {"notes": ["Holes, whose edge lies at X: 0.75 mₑ in the ab plane and 440 along c, with a harmonic mean of 1.12. Their density-of-states mass, with all bands and valleys, is 3.95 mₑ. At the edge's own wavevector, the next band of its spin lies 0.02 eV lower. Among the states within 0.1 eV of the edge, that vertical distance falls to zero."]}, "run_times": {"this_property": ["r²SCAN+U single point with band energies, 6 runs (28 atoms, 100 k-points, spin-polarised): from 43 s (bands at 19 k-points) to 5.2 min (bands at 246 k-points) on 16 vCPUs, summing to 15 min.", "BoltzTraP2, band interpolation and Boltzmann transport (28 atoms, 8 bands, 525 irreducible k-points): 19 s on 4 vCPUs (Intel Xeon).", "Together these used 4.0 vCPU-hours."]}}